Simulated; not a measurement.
{"formula": "ZrNi2", "space_group": "Cmcm", "property": "electric field gradients and quadrupole couplings", "method": {"name": "r²SCAN", "program": "our DFT code", "known_error": "In our tests on 74 crystals, 83 quadrupole couplings of various elements lay typically 10% from the measured ones, and within 25% four times in five, though small ones can be far off."}, "notes": ["The gradients are for atoms at rest. Vzz is the tensor's principal value of largest size. A coupling is the size of eQVzz/h, for the isotope's tabulated quadrupole moment Q (Stone, IAEA, INDC(NDS)-0833, 2021). A site's number counts its element's sites in the structure's order."], "caution": "Some of these results are doubtful; see the notes after them.", "values": {"sites": {"Zr": {"Vzz_1e21_V_per_m2": -4.16, "asymmetry": 0.6, "isotope": "91Zr", "quadrupole_coupling_size_MHz": 17.7, "highest_NQR_line_MHz": 5.0}, "Ni1": {"Vzz_1e21_V_per_m2": 2.75, "asymmetry": 0.86, "Vzz_axis": "at 88° to its shortest bond (to Ni)", "isotope": "61Ni", "quadrupole_coupling_size_MHz": 10.8, "highest_NQR_line_MHz": 6.01}, "Ni2": {"Vzz_1e21_V_per_m2": -3.84, "asymmetry": 0.18, "Vzz_axis": "along a", "isotope": "61Ni", "quadrupole_coupling_size_MHz": 15.0, "highest_NQR_line_MHz": 7.56}}}, "structure": {"cell": {"a": 3.883, "b": 8.765, "c": 4.993}, "sites": [["Zr", "4c", 0, 0.3024, 0.25], ["Ni", "4a", 0, 0, 0], ["Ni", "4c", 0, 0.5957, 0.25]], "relaxed_in": "r²SCAN", "starting_structure": "a calculated one from the Alexandria database"}, "ground_state": {"method": "r²SCAN", "program": "our DFT code", "energy_above_hull_meV_per_atom": 17, "magnetic_order": "none"}, "notes_on_the_results": {"notes": ["By Löwdin's projections, Ni1's d orbitals hold 8.84 electrons, and dxy + dx²−y² − (dxz + dyz)/2 − dz² is −0.07, with z along the axis of Vzz; Ni2's d orbitals hold 8.82 electrons, and dxy + dx²−y² − (dxz + dyz)/2 − dz² is +0.02, with z along the axis of Vzz. These counts move charge from anions to cations, so they compare only between sites with like neighbours, and to about 0.03 electron. A positive imbalance makes Vzz more positive, but uneven p orbitals, which aren't counted, often outweigh it.", "The gradient at Ni1 and Ni2 is less sure than the known error says. In our repeats of gradients over 0.3 × 10²¹ V/m² that passed our other checks, our DFT code's and VASP's sizes differed by over a quarter at 17 of 48 sites of Ni and 12 of 44 of Ir, against 4% of all others.", "At Zr, a coarser mesh of k-points may change the gradient by up to a quarter, or by 0.04 × 10²¹ V/m² where it is small.", "Where the asymmetry is near 1, Vzz's sign and axis say little."]}, "run_times": {"this_property": ["Our DFT code, r²SCAN single point with electric field gradients, 2 runs (6 atoms): 10 s (2,376 k-points) and 38 s (5,376 k-points) on 16 vCPUs.", "Our DFT code, r²SCAN single point (6 atoms, 1,120 k-points): 47 s on 4 vCPUs (Intel Xeon).", "Together these used 16 vCPU-minutes."]}}